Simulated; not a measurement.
{"property": "core-level binding energies and their shifts (XPS)", "surface": "bare Rh(111)", "species": "Sn(NMe2)4 (tetrakis(dimethylamido)tin), after a reaction on the surface. It is split into C6H18N3Sn (bonded to the surface's Rh) and C2H6N (bonded to the surface's Rh). Within the adsorbate 1 Sn–N bond opened.", "structure_from": "r²SCAN+rVV10 in our DFT code relaxed it, after a search with a learned potential. That search was for the whole adsorbate and met this product on the way, so other products may lie lower, and the barrier to it wasn't calculated. In that functional it lies at -5.07 eV from the clean slab and the free adsorbate.", "series": ["Core levels of the products of the adsorption of the compounds M(NMe2)4 on bare Rh(111), changing the central atom M", "Core levels of the products of the adsorption of Sn(NMe2)4 on the close-packed faces of bare metals, changing the metal"], "slab": "The slab was cut from the bulk crystal, with 4 atomic layers. The lowest 2 are held at the bulk's places. Here its cell has 64 Rh, Sn, 8 C, 4 N and 24 H in all, on 0.99 nm², which makes 1.01 of the added species per nm².", "definition": "A binding energy is the energy that takes one electron out of that atom's core shell, with the other electrons relaxed and the nuclei held, as in the main line of an X-ray photoelectron spectrum (XPS). It counts from the Fermi level. For a shift from a gas, the clean face's work function is added. A shift is this line less the other, so that a positive one is a higher binding energy. Its initial-state part is the change in the depth of the shell's Kohn–Sham level without a hole, and its final-state part is the rest, which is negative where the hole is better screened. Satellites, multiplets and vibrations are left out.", "method": "Plane-wave PAW DFT in VASP 6.6.1, in r²SCAN, RPBE and PBEsol, all on that one structure, with a cutoff of 450 eV, real-space projectors, Gaussian smearing of 0.15 eV, a Γ-centred 3×3 mesh, and the Coulomb kernel cut off across the vacuum. The PAW files are Rh, Sn_d, C, N_GW and H. Each energy is the difference of two self-consistent total energies, with and without the hole (ΔSCF). The hole is spherical and has no spin, and the rest of the core is frozen. The runs have no spin. The electron goes to the Fermi level. Our own classical correction, for a charge and its mirror image with the calculated dipole, takes out the repulsion of the hole's periodic images. Charges are Bader's, from critic2, and count the hole's own. They're only a rough guide to a shift, since a hole makes its atom's basin swell, and the border between two atoms of one element moves easily. So a species' gain of Bader electrons overstates what the hole draws from the slab, most of all where its atom is bonded to the surface. A bond here is a distance within about 0.4 Å of the sum of two covalent radii.", "scale": "The calculation gives only differences, so each functional is made to match one measured line of each element, which no shift depends on: Sn 3d5/2 at 484.9 eV from the Fermi level in white tin (as given by the X-Ray Data Booklet); N 1s at 405.52 eV in NH3 gas (as given by Jana and Herbert, 2023); C 1s at 290.84 eV in CH4 gas (as given by Wang and Chong, 2025); Rh 3d5/2 at 307.2 eV from the Fermi level in rhodium (as given by the X-Ray Data Booklet).", "known_errors": "Our lab check was on faces of metals, clean and with atoms or small molecules. r²SCAN missed 19 measured shifts of the substrate's own top atoms by 0.07 eV on average, or 20% of their mean size (RPBE by 0.06 eV and PBEsol by 0.06 eV), and by 0.1 at most, and had the right sign in 15 of the 15 of 0.2 eV or more. It missed 34 binding energies by 0.20 eV on average, or 0.05% (RPBE by 0.26 eV and PBEsol by 0.27 eV), and by 0.7 at most. In a change of those from one species or surface to another it missed by 0.29 eV, or 23% of the changes' mean size. That met our own marks. It had no case like this one, with such a species on this sort of substrate, so these values' errors may be larger. The scale of Sn is set in a metallic crystal, and carries over to other materials less well. On such scales r²SCAN's binding energies of gases were off from measurements by -0.1 to +0.1 eV for Sn, -1.2 to -0.3 eV for Ti, -1.1 to -0.3 eV for Cr, +0.3 to +0.4 eV for Fe and +0.2 to +0.9 eV for Co (at most 0.3%), and no other element was tested. A distance between such a line and another element's has that error too, and shifts between like compounds should be surer. On the molecules by which we chose the PAW files, r²SCAN's shifts differed on average from those of all-electron PySCF, whose whole core relaxes, by 0.03 eV for Sn (1%; 5 molecules; 0.17 eV in the final-state part alone), 0.04 eV for N (1%; 8 molecules; 0.02 eV in the final-state part alone) and 0.05 eV for C (1%; 10 molecules; 0.03 eV in the final-state part alone). No all-electron calculation has tested the frozen core of Rh. In tests on Al, Cu or Ru, a line moved by 0.02 eV on average and 0.07 at most with the holes twice as far apart, at the same coverage (6 holes, in PBEsol); by 0.01 eV on average and 0.02 at most with a finer k-mesh (6 holes, in PBEsol); by 0.04 eV on average and 0.14 at most with a cutoff of 600 eV and exact projectors (6 holes, in r²SCAN). At the top of a tall species the holes' distance moved one by 0.11 eV. No thicker slab of a metal was tested. No shift of a surface species from a free molecule was checked against measurements, and such a one also has the error of the face's vacuum level. The lines are for this coverage, and include the field of the species in the other cells. In three PBEsol tests outside metals, a quarter of the coverage moved a line by 0.14 to 0.37 eV, or 14 to 27% of the species' change to the vacuum level. A line also depends on its structure: bonds 0.02 Å shorter moved one molecule's Hf 4f by 0.22 eV.", "substrate": {"about": "Its own lines are of a hole in a supercell of 64 atoms of the bulk crystal, at the slab's calculated lattice. The scales' crystals have lattices of their own, so even a pure metal's line can differ a little from the one that sets its scale.", "binding_energy_eV": {"Rh 3d5/2": {"r²SCAN": 307.22, "RPBE": 307.22, "PBEsol": 307.22}}, "clean_face's_work_function_eV": {"r²SCAN": 5.14, "RPBE": 4.97, "PBEsol": 5.29}, "work_function_with_the_species_in_r²SCAN_eV": 3.36}, "lines": [{"line": "Sn 3d5/2", "atom": "Sn1", "which_is": "Sn in C6H18N3Sn, bonded to 3 N, and to Rh of the surface", "atoms_like_it_with_itself": 1, "bond_lengths_ang": {"N": [2.07, 2.17, 2.18], "surface Rh": [2.5]}, "height_over_the_clean_face's_outermost_heavy_atom_ang": 2.3, "binding_energy_eV": {"r²SCAN": 485.64, "RPBE": 485.56, "PBEsol": 485.51}, "shifts": [{"from": "free Sn(NMe2)4's Sn bonded to 4 N", "eV": {"r²SCAN": -0.7, "RPBE": -0.79, "PBEsol": -0.54}, "initial-state_part_in_r²SCAN_eV": 1.63, "final-state_part_in_r²SCAN_eV": -2.33}], "in_r²SCAN": {"bader_charge_without_and_with_the_hole_e": [1.51, 1.59], "species'_gain_of_bader_electrons_with_the_hole": 0.89, "correction_for_the_hole's_images_already_included_eV": -0.01}}, {"line": "N 1s", "atom": "N2", "which_is": "N in C2H6N, bonded to 2 C, and to 2 Rh of the surface", "atoms_like_it_with_itself": 1, "bond_lengths_ang": {"C": [1.46, 1.47], "surface Rh": [2.07, 2.14]}, "height_over_the_clean_face's_outermost_heavy_atom_ang": 1.8, "binding_energy_eV": {"r²SCAN": 398.43, "RPBE": 398.49, "PBEsol": 398.67}, "shifts": [{"from": "free Sn(NMe2)4's N bonded to 2 C and Sn", "eV": {"r²SCAN": 0.19, "RPBE": 0.14, "PBEsol": 0.41}, "initial-state_part_in_r²SCAN_eV": 3.01, "final-state_part_in_r²SCAN_eV": -2.82}], "in_r²SCAN": {"bader_charge_without_and_with_the_hole_e": [-1.0, -1.1], "species'_gain_of_bader_electrons_with_the_hole": 0.78, "correction_for_the_hole's_images_already_included_eV": 0.0}}, {"line": "C 1s", "atom": "C3", "which_is": "C in C2H6N, bonded to 3 H and N", "atoms_like_it_with_itself": 2, "bond_lengths_ang": {"H": [1.1, 1.1, 1.1], "N": [1.46]}, "height_over_the_clean_face's_outermost_heavy_atom_ang": 2.7, "binding_energy_eV": {"r²SCAN": 285.25, "RPBE": 285.21, "PBEsol": 285.17}, "shifts": [{"from": "free Sn(NMe2)4's C bonded to 3 H and N", "eV": {"r²SCAN": -0.58, "RPBE": -0.71, "PBEsol": -0.48}, "initial-state_part_in_r²SCAN_eV": 1.91, "final-state_part_in_r²SCAN_eV": -2.49}], "in_r²SCAN": {"bader_charge_without_and_with_the_hole_e": [0.34, -0.76], "species'_gain_of_bader_electrons_with_the_hole": 0.66, "correction_for_the_hole's_images_already_included_eV": -0.01}}, {"line": "N 1s", "atom": "N4", "which_is": "N in C6H18N3Sn, bonded to 2 C and Sn, and to Rh of the surface", "atoms_like_it_with_itself": 2, "bond_lengths_ang": {"C": [1.46, 1.47], "Sn": [2.17], "surface Rh": [2.15]}, "height_over_the_clean_face's_outermost_heavy_atom_ang": 2.3, "binding_energy_eV": {"r²SCAN": 398.33, "RPBE": 398.36, "PBEsol": 398.51}, "shifts": [{"from": "free Sn(NMe2)4's N bonded to 2 C and Sn", "eV": {"r²SCAN": 0.09, "RPBE": 0.01, "PBEsol": 0.25}, "initial-state_part_in_r²SCAN_eV": 2.53, "final-state_part_in_r²SCAN_eV": -2.44}], "in_r²SCAN": {"bader_charge_without_and_with_the_hole_e": [-1.17, -1.16], "species'_gain_of_bader_electrons_with_the_hole": 0.73, "range_of_the_like_atoms'_initial-state_shifts_from_this_one_eV": [0.0, 0.23], "correction_for_the_hole's_images_already_included_eV": -0.01}}, {"line": "N 1s", "atom": "N5", "which_is": "N in C6H18N3Sn, bonded to 2 C and Sn", "atoms_like_it_with_itself": 1, "bond_lengths_ang": {"C": [1.44, 1.45], "Sn": [2.07]}, "height_over_the_clean_face's_outermost_heavy_atom_ang": 4.3, "doubt": "With a hole in every cell the work function is under 2 eV, so the species probably draws too many electrons. In one such test, putting the holes twice as far apart cut those by 30%, and the line by 0.11 eV. The hole draws much of an electron from the slab, although it lies over 4 Å above the surface. That state may be weak in a spectrum, whose main line would then lie higher.", "binding_energy_eV": {"r²SCAN": 397.98, "RPBE": 397.96, "PBEsol": 398.09}, "shifts": [{"from": "free Sn(NMe2)4's N bonded to 2 C and Sn", "eV": {"r²SCAN": -0.27, "RPBE": -0.39, "PBEsol": -0.17}, "initial-state_part_in_r²SCAN_eV": 1.63, "final-state_part_in_r²SCAN_eV": -1.9}], "in_r²SCAN": {"bader_charge_without_and_with_the_hole_e": [-1.27, -1.18], "species'_gain_of_bader_electrons_with_the_hole": 0.8, "correction_for_the_hole's_images_already_included_eV": -0.11}}, {"line": "C 1s", "atom": "C6", "which_is": "C in C6H18N3Sn, bonded to 3 H and N", "atoms_like_it_with_itself": 6, "bond_lengths_ang": {"H": [1.1, 1.1, 1.1], "N": [1.47]}, "height_over_the_clean_face's_outermost_heavy_atom_ang": 2.8, "binding_energy_eV": {"r²SCAN": 285.19, "RPBE": 285.14, "PBEsol": 285.07}, "shifts": [{"from": "free Sn(NMe2)4's C bonded to 3 H and N", "eV": {"r²SCAN": -0.65, "RPBE": -0.78, "PBEsol": -0.59}, "initial-state_part_in_r²SCAN_eV": 1.77, "final-state_part_in_r²SCAN_eV": -2.42}], "in_r²SCAN": {"bader_charge_without_and_with_the_hole_e": [0.27, -0.8], "species'_gain_of_bader_electrons_with_the_hole": 0.61, "range_of_the_like_atoms'_initial-state_shifts_from_this_one_eV": [-0.11, 0.18], "correction_for_the_hole's_images_already_included_eV": -0.02}}, {"line": "Rh 3d5/2", "atom": "Rh7", "which_is": "surface Rh bonded to 9 Rh, and to Sn of the species", "atoms_like_it_with_itself": 1, "bond_lengths_ang": {"Rh": "2.63 to 2.79", "species Sn": [2.5]}, "height_over_the_clean_face's_outermost_heavy_atom_ang": 0.0, "binding_energy_eV": {"r²SCAN": 307.03, "RPBE": 307.0, "PBEsol": 306.98}, "shifts": [{"from": "the substrate's own line", "eV": {"r²SCAN": -0.19, "RPBE": -0.22, "PBEsol": -0.24}, "initial-state_part_in_r²SCAN_eV": -0.39, "final-state_part_in_r²SCAN_eV": 0.2}], "in_r²SCAN": {"bader_charge_without_and_with_the_hole_e": [-0.24, -0.32], "correction_for_the_hole's_images_already_included_eV": 0.0}}, {"line": "Rh 3d5/2", "atom": "Rh8", "which_is": "surface Rh bonded to 9 Rh, and to N of the species", "atoms_like_it_with_itself": 4, "bond_lengths_ang": {"Rh": "2.59 to 2.77", "species N": [2.14]}, "height_over_the_clean_face's_outermost_heavy_atom_ang": 0.1, "binding_energy_eV": {"r²SCAN": 307.09, "RPBE": 307.06, "PBEsol": 307.07}, "shifts": [{"from": "the substrate's own line", "eV": {"r²SCAN": -0.13, "RPBE": -0.16, "PBEsol": -0.15}, "initial-state_part_in_r²SCAN_eV": -0.27, "final-state_part_in_r²SCAN_eV": 0.14}], "in_r²SCAN": {"bader_charge_without_and_with_the_hole_e": [0.12, -0.01], "range_of_the_like_atoms'_initial-state_shifts_from_this_one_eV": [-0.01, 0.07], "correction_for_the_hole's_images_already_included_eV": 0.0}}], "agreement_of_the_functionals": {"shifts_whose_sign_they_agree_on": 7, "shifts_whose_sign_they_disagree_on": 0, "other_shifts_within_0.1_eV_of_zero_in_one_or_more": 1, "their_mean_span": "0.19 eV, or 53% of the shifts' mean size"}, "clean_face's_top_atoms'_binding_energies_in_r²SCAN_eV": ["Rh bonded to 9 Rh, 0.0 Å deep: 306.79", "Rh bonded to 12 Rh, 2.2 Å deep: 307.41"], "structure": {"about": "In Å, with z along the outward normal. The atoms with lines are numbered, and the rest of the species and the slab's nearest atoms follow.", "cell_ang": [[10.714, 0.0, 0.0], [-5.357, 9.279, 0.0], [0.0, 0.0, 23.0]], "atoms": ["Sn1 0.00 0.00 0.00", "N2 3.62 5.00 -0.58", "C3 2.71 5.72 0.31", "N4 1.77 1.26 -0.03", "N5 0.16 -0.53 1.99", "C6 2.89 0.45 0.45", "Rh7 0.18 -0.92 -2.32", "Rh8 2.91 3.81 -2.21", "C 4.73 4.51 0.24", "H 3.22 6.59 0.76", "H 2.35 5.07 1.12", "H 1.82 6.10 -0.23", "H 5.38 5.33 0.54", "H 5.35 3.77 -0.31", "H 4.36 4.00 1.14", "C 1.74 2.49 0.76", "H 1.41 2.28 1.79", "H 1.10 3.23 0.30", "H 2.75 2.91 0.79", "H 3.85 0.95 0.22", "H 2.81 0.30 1.53", "H 2.91 -0.54 -0.04", "C -0.76 -0.07 3.00", "C 0.70 -1.84 2.30", "H -0.26 -0.04 3.98", "H -1.11 0.94 2.78", "H -1.65 -0.72 3.12", "H 1.31 -1.79 3.21", "H 1.34 -2.20 1.49", "H -0.08 -2.59 2.47", "C -2.85 0.83 0.41", "N -1.60 1.48 0.00", "C -1.60 2.82 0.57", "H -2.98 0.89 1.50", "H -2.89 -0.22 0.09", "H -3.72 1.34 -0.05", "H -1.60 2.79 1.67", "H -2.51 3.36 0.25", "H -0.76 3.41 0.22", "Rh 4.22 6.05 -2.26", "Rh 5.60 3.75 -2.38", "Rh 1.60 1.47 -2.17", "Rh 1.48 6.12 -2.38", "Rh -1.23 1.49 -2.16", "Rh 6.86 1.44 -2.38", "Rh 2.89 -0.89 -2.37", "Rh -2.51 -0.88 -2.37", "Rh 0.18 -2.43 -4.48", "Rh -1.14 -0.09 -4.48", "Rh -2.48 3.80 -2.37", "Rh 1.55 -3.19 -2.36", "Rh 4.23 1.44 -2.37", "Rh 1.52 -0.09 -4.48", "Rh 2.86 2.24 -4.43", "Rh 0.19 3.79 -2.35", "Rh 4.20 4.55 -4.51", "Rh 1.54 4.53 -4.50", "Rh 0.18 8.40 -2.38"]}, "run_times": ["the ground state of a slab in VASP, in PBEsol and then RPBE and then r²SCAN (101 atoms): 2,092 s on 16 vCPUs (AMD EPYC).", "a core hole of a slab in VASP, in PBEsol and then RPBE and then r²SCAN, 8 runs (101 atoms): 1,410 to 2,967 s each on 16 vCPUs (AMD EPYC, Intel Xeon)."]}